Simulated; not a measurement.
{"material": "amorphous Ta₇₄Hf₂₆ oxide", "nominal_atomic_percent": {"Hf": 7.72, "O": 70.33, "Ta": 21.96}, "how_its_cells_were_made": "The learned potential PET-MAD-S 1.6 cooled 6 melts of about 100 atoms (starting temperature 4300 to 4400 K) at 94 to 97 K/ps, with its pressure corrected to DFT's, to 45% of their starting temperature, and then to 300 K in a few ps. VASP, in r²SCAN+rVV10 without spin, then relaxed each glass's atoms and volume at 0 K. Springs kept the hot anions from pairing. So fast a quench leaves more disorder than a real glass has, and the composition may really crystallise or unmix.", "cell": "Number 1 of 6. One cell's values scatter about the glass's.", "atoms_in_the_cell": {"Hf": 8, "O": 71, "Ta": 22}, "structure": {"method": "A learned potential's quench, last relaxed in r²SCAN+rVV10 by our DFT code.", "cubic_cell_side_angstrom": 11.074, "positions_angstrom": {"Hf": [[7.95, 3.62, 0.78], [9.3, 7.67, 8.34], [3.76, 8.68, 6.47], [2.21, 0.99, 6.71], [0.05, 8.44, 5.9], [8.8, 6.71, 0.38], [0.11, 3.15, 1.13], [5.35, 0.12, 6.88]], "O": [[9.71, 6.17, 9.62], [0.04, 10.29, 2.56], [6.93, 5.42, 4.81], [7.55, 5.25, 10.57], [0.11, 6.96, 7.31], [2.22, 3.51, 4.29], [9.98, 3.71, 8.26], [2.38, 9.24, 2.86], [0.93, 0.02, 7.95], [3.55, 7.5, 4.76], [5.83, 8.67, 10.11], [0.55, 2.04, 6.03], [2.05, 3.66, 1.58], [5.63, 9.26, 7.5], [6.83, 11.05, 5.38], [6.35, 2.39, 0.67], [1.64, 4.66, 8.34], [6.49, 2.58, 5.44], [3.78, 2.26, 10.82], [5.06, 8.7, 2.69], [9.04, 8.72, 6.45], [6.18, 7.9, 4.96], [1.36, 7.77, 10.03], [4.28, 3.68, 8.48], [10.77, 9.06, 8.5], [3.46, 10.58, 7.46], [10.02, 1.04, 9.34], [10.97, 4.44, 2.89], [6.35, 1.57, 7.91], [7.46, 8.07, 1.24], [4.63, 4.52, 5.78], [4.76, 6.89, 6.87], [10.67, 10.3, 5.22], [2.64, 5.12, 10.68], [4.71, 6.27, 9.55], [4.48, 2.89, 2.53], [1.01, 2.89, 10.38], [5.93, 0.59, 3.03], [8.74, 0.55, 6.99], [9.58, 6.29, 4.16], [9.29, 2.28, 1.58], [1.74, 10.51, 10.21], [8.61, 8.42, 10.17], [10.48, 7.08, 1.5], [6.88, 4.26, 7.7], [8.03, 9.46, 3.95], [1.78, 8.92, 6.69], [9.88, 4.39, 0.36], [9.38, 3.43, 4.69], [0.43, 4.76, 5.65], [0.66, 7.7, 4.25], [3.1, 0.66, 1.94], [9.13, 5.74, 7.26], [4.62, 10.05, 5.19], [4.14, 1.77, 6.5], [7.58, 10.85, 9.62], [5.69, 10.82, 0.59], [8.54, 10.63, 1.11], [7.39, 3.24, 2.94], [0.13, 1.0, 0.61], [7.32, 6.89, 8.42], [4.5, 5.77, 3.24], [8.06, 2.89, 9.71], [3.33, 8.2, 8.64], [8.14, 5.39, 2.01], [2.07, 6.14, 2.68], [2.24, 0.28, 4.76], [0.44, 1.75, 3.11], [8.85, 0.81, 3.83], [2.16, 1.99, 8.53], [3.54, 7.54, 0.83]], "Ta": [[6.13, 9.51, 4.04], [7.16, 9.52, 0.1], [1.54, 9.27, 8.76], [0.24, 3.1, 4.59], [0.77, 1.03, 9.71], [8.39, 4.87, 3.85], [3.39, 7.73, 2.76], [9.83, 0.45, 2.0], [0.04, 5.05, 7.44], [2.81, 3.49, 9.65], [8.21, 1.2, 8.73], [5.65, 7.59, 8.59], [5.42, 3.27, 7.02], [4.86, 1.39, 1.12], [8.39, 4.74, 8.81], [7.11, 1.69, 3.96], [1.76, 0.04, 3.03], [3.2, 4.17, 2.88], [5.16, 6.19, 5.05], [8.85, 10.4, 5.5], [3.02, 6.89, 10.26], [0.12, 6.37, 3.01]]}}, "density": {"method": "The volume that VASP's r²SCAN+rVV10 gave after the learned potential's quench.", "known_error": "It was 4% from the measured density (root mean square) in 45 oxide glasses and dense films.", "g_per_cm3": 8.0}, "thermal_conductivity": {"method": "Calculated by the harmonic theory of Allen and Feldman, in r²SCAN+rVV10 without spin, by our plane-wave PAW DFT code. That relaxed the cell's atoms again at its volume, to 0.003 eV/Å, and found its force constants by perturbation theory, at 500 eV and Γ. They were interpolated to 4×4×4 wavevectors, with the long-ranged forces of the Born charges. A mode's diffusivity sums its couplings to the others by the heat flux, and we gave that sum's delta function a Gaussian's standard deviation of 1.1 meV, which is four spacings of the lower half of the modes. The modes have Bose–Einstein statistics, and the structure is frozen at every temperature. Anharmonicity, the long free paths of sound waves, any electrons' heat and a film's interfaces are left out.", "known_error": "It usually reads low, and it failed its check on films. For about 55 bulk oxide glasses at room temperature, it gave a median 0.8 of the measured value, and 0.65 to 1.1 for eight in ten. About a quarter of those were measured as diffusivities, which we multiplied by our own heat capacities. For 19 oxide and nitride films the median was 0.8 too, but that range was 0.5 to 1.6, and it predicted the changes between one laboratory's films no better than assuming none. In–Zn and In–Ga–Zn oxides read 0.45 to 0.75, and no oxide of Hf or Zr could be checked. Other temperatures are nearly unchecked, and the cold values can be much lower still, as Si₃N₄'s was at 100 K.", "at_300_k_w_per_m_k": 0.715, "along_x_y_and_z_at_300_k_w_per_m_k": [0.737, 0.739, 0.668], "by_temperature_w_per_m_k": {"100 K": 0.365, "150 K": 0.494, "200 K": 0.59, "250 K": 0.661, "300 K": 0.715, "400 K": 0.786, "500 K": 0.827, "600 K": 0.853}}, "dielectric_response": {"method": "Perturbation theory in r²SCAN+rVV10 by our DFT code, on a shifted 2×2×2 mesh, with the ions' part from the harmonic modes at Γ. One soft mode can dominate that part in a cell.", "known_error": "These weren't themselves checked against measurements. In 356 oxide cells both constants were a median 2% above those of a method in VASP, whose static constant erred by about 25% against measured oxides. That one was 1.6 to 1.8 times too high for five of nine films with much La or Zr, and only 0.4 to 0.6 of the four highest measured constants, those of Nb₂O₅, SrTa₂O₆, LaLuO₃ and a bismuth borate.", "electronic_dielectric_constant": 4.33, "static_dielectric_constant": 22.0, "mean_born_charges_e": {"Hf": 5.1, "O": -2.49, "Ta": 6.19}}, "run_times": ["r²SCAN+rVV10 relaxation, perturbation theory with a field and Allen–Feldman sums in our DFT code (101 atoms): 631 s on 16 vCPUs (AMD EPYC)."]}